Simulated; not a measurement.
{"formula": "CaRuF6", "space_group": "P312", "property": "band gap", "method": {"name": "HSE06, without phonons or spin–orbit coupling", "program": "dft", "known_error": "In our one test on a magnet of a 4d or 5d metal HSE06's gap was about 2 eV wider than the measured one, and in 44 magnetic insulators of 3d metals it missed by 0.7 eV on average."}, "notes": ["Whether the gap is direct is judged in the zone of the magnetic cell, which is 4 times as large as the crystal's primitive cell and folds its bands.", "Excitations within a partly filled d shell can absorb light far below this gap.", "The remaining notes are on the crystal's structure and ground state.", "r²SCAN can choose the wrong magnetic order, or give one to a crystal that really has none."], "caution": "The crystal's structure or ground state is in some doubt; see the notes after the results.", "values": {"band_gap_eV": 2.56, "gap_type": "direct", "least_direct_gap_eV": 2.56}, "structure": {"cell": {"a": 5.152, "c": 5.043}, "sites": [["Ca", "1a", 0, 0, 0], ["Ru", "1d", "1/3", "2/3", 0.5], ["F", "6l", 0.0351, 0.366, 0.2721]], "relaxed_in": "r²SCAN", "starting_structure": "a calculated one from the Alexandria database"}, "ground_state": {"method": "r²SCAN", "program": "dft", "energy_above_hull_meV_per_atom": 0, "band_gap_eV": 0.73, "magnetic_order": "antiferromagnetic", "kind_of_order_is_decided_in_this_method": false}, "notes_on_the_results": {"notes": ["The remaining notes are on the crystal's structure and ground state.", "The magnetic order is undecided, since the lowest states are too close to rank with confidence.", "In its magnetic order, a distortion strains the crystal by up to 0.9% and shifts atoms by up to 0.03 Å, which is averaged out in the structure that is given.", "The ground state leaves out spin–orbit coupling, which is strong on Ru, and can change or remove the moments, and with them the order and any gap."]}, "run_times": {"this_property": ["HSE06 single point with band energies (32 atoms, 16 k-points, bands at 3 k-points, spin-polarised): 2.6 min on 16 vCPUs (AMD EPYC)."]}}